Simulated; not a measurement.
{"formula": "Bi4Ru2O11", "space_group": "P-1", "property": "band gap", "method": {"name": "HSE06, without phonons or spin–orbit coupling", "program": "dft", "known_error": "In our one test on a magnet of a 4d or 5d metal HSE06's gap was about 2 eV wider than the measured one, and in 44 magnetic insulators of 3d metals it missed by 0.7 eV on average."}, "notes": ["Whether the gap is direct is judged in the zone of the magnetic cell, which is twice as large as the crystal's primitive cell and folds its bands.", "Spin–orbit coupling, which is left out, may change this gap.", "The remaining notes are on the crystal's structure and ground state.", "The magnetic orders were compared without spin–orbit coupling, which is strong on Ru, and can change which is lowest.", "r²SCAN can choose the wrong magnetic order, or give one to a crystal that really has none."], "caution": "Some of these results are doubtful; see the notes after them.", "values": {"band_gap_eV": 1.35, "gap_type": "indirect, but nearly direct", "least_direct_gap_eV": 1.37, "band_gap_with_spin_orbit_eV": null}, "structure": {"cell": {"a": 6.494, "b": 7.497, "c": 9.854, "alpha": 79.18, "beta": 88.64, "gamma": 89.96}, "sites": [["Bi", "2i", 0.0232, 0.0493, 0.3218], ["Bi", "2i", 0.1026, 0.5476, 0.3318], ["Bi", "2i", 0.2558, 0.3739, 0.0183], ["Bi", "2i", 0.253, 0.8753, 0.0216], ["Ru", "2i", 0.431, 0.2041, 0.6857], ["Ru", "2i", 0.4347, 0.7032, 0.6885], ["O", "2i", 0.0371, 0.0882, 0.1052], ["O", "2i", 0.0831, 0.6142, 0.1139], ["O", "2i", 0.1404, 0.2465, 0.6502], ["O", "2i", 0.1391, 0.668, 0.6744], ["O", "2i", 0.2725, 0.2744, 0.268], ["O", "2i", 0.2764, 0.8449, 0.2659], ["O", "2i", 0.3481, 0.946, 0.7167], ["O", "2i", 0.3865, 0.1825, 0.8858], ["O", "2i", 0.4093, 0.6328, 0.896], ["O", "2i", 0.5044, 0.5428, 0.3267], ["O", "2i", 0.492, 0.7866, 0.5011]], "relaxed_in": "r²SCAN", "starting_structure": "a guess, made by putting other elements into another crystal's structure, and relaxing or resizing it with learned potentials"}, "ground_state": {"method": "r²SCAN", "program": "dft", "energy_above_hull_meV_per_atom": 2, "band_gap_eV": 0.41, "band_gap_with_spin_orbit_eV": 0.37, "magnetic_order": "antiferromagnetic"}, "notes_on_the_results": {"notes": ["HSE06 can hold up moments and open a false gap in a compound of a 4d or 5d metal that is really a metal, as many ruthenates and molybdates are.", "HSE06 with spin–orbit coupling isn't set up here for magnets. The change that the coupling makes in r²SCAN would leave a gap of 1.31 eV, but what it does to this partly filled shell there needn't hold in HSE06.", "The remaining notes are on the crystal's structure and ground state.", "The ground state's band edges weren't searched for again with spin–orbit coupling, so its gap with that may be too wide."]}, "run_times": {"this_property": ["HSE06 single point with band energies (68 atoms, 4 k-points, bands at 4 k-points, spin-polarised): 2.8 min on 32 vCPUs (AMD EPYC)."]}}